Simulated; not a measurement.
{"formula": "CuGaAl4Se8", "space_group": "P-42m", "property": "surface energy and band edges", "of": {"face": "(1 0 1)", "termination": "2 Se, with 2 Al at 0.64 Å beneath it as cut"}, "method": {"name": "r²SCAN on a slab, with HSE06 for the band edges that are marked so", "program": "dft", "known_error": "In our tests on ten faces, ionisation energies were on average 0.4 eV off in HSE06 and 0.8 in r²SCAN, and up to 1.1 and 1.7 too low (MgO), and seven faces' affinities 0.3 and 0.4 eV off on average, and up to 0.9 and 1.2; the surface energy is untested."}, "notes": ["The band edges are the crystal's own, and leave out the face's states in the gap.", "The cut breaks 5.9 Al–Se (2.37 to 2.46 Å) bonds per nm², for the two new faces together.", "The slab is bare and stoichiometric. A learned potential (PET-OMat) chose its cut and starting positions, from which r²SCAN relaxed it, with its middle held. A reconstruction may have been missed.", "The remaining notes are on the crystal's structure and ground state.", "r²SCAN puts Cu's and Ag's filled d levels too high, so such a compound's gap is typically 0.6 to 1.1 eV too narrow, and can close."], "values": {"surface_energy_J_per_m2": 0.61, "ionisation_energy_eV": 5.51, "electron_affinity_eV": 4.22, "ionisation_energy_hse06_eV": 6.1, "electron_affinity_hse06_eV": 4.08, "gap_at_face_eV": 1.11, "filled_surface_states_above_valence_top_eV": 0.18, "tensile_surface_stress_averaged_over_directions_N_per_m": 0.2, "outer_atoms_move_out_from_slab_middle_A": {"Se": {"least": 0.07, "greatest": 0.33}}}, "structure": {"cell": {"a": 5.458, "c": 11.204}, "sites": [["Cu", "1a", 0, 0, 0], ["Ga", "1b", 0.5, 0.5, 0.5], ["Al", "4m", 0, 0.5, 0.246], ["Se", "4n", 0.2366, 0.2366, 0.382], ["Se", "4n", 0.2573, 0.2573, 0.876]], "relaxed_in": "r²SCAN", "starting_structure": "a calculated one, made by putting other elements into a structure from the Materials Project or the Crystallography Open Database and relaxing it with the learned potential PET-OMat", "slab": {"atoms": 70, "thickness_A": 24.5, "surface_cell": {"a": 5.46, "b": 12.46, "gamma": 90.0}}}, "ground_state": {"method": "r²SCAN", "program": "dft", "energy_above_hull_meV_per_atom": 9, "magnetic_order": "none"}, "run_times": {"this_property": ["The learned potential PET-OMat, first guess at the structure, which DFT may not use (14 atoms): 7 s on 4 vCPUs (Intel Xeon).", "The learned potential PET-OMat, screening and relaxations of candidate slabs, 3 runs (at most 128 atoms): from 81 s (1 face) to 3.9 min (12 faces) on 16 vCPUs (Intel Xeon), summing to 7.3 min.", "r²SCAN relaxation in a fixed cell, 9 runs (cell with vacuum): from 42 s (28 atoms, 6 k-points, 6 steps) to 13 min (168 atoms, 8 k-points, 9 steps) on 16 vCPUs (Intel Xeon), summing to 34 min.", "r²SCAN single point, 6 runs: from 37 s (14 atoms, 40 k-points) to 87 s (14 atoms, 132 k-points) on 4 vCPUs (Intel Xeon), summing to 6.3 min.", "r²SCAN single point, 9 runs: from 26 s (56 atoms, 3 k-points, cell with vacuum) to 15 min (168 atoms, 15 k-points, cell with vacuum) on 16 vCPUs, summing to 33 min.", "r²SCAN single point with band energies, 4 runs (cell with vacuum): from 2.2 min (70 atoms, 8 k-points, bands at 18 k-points) to 30 min (168 atoms, 15 k-points, bands at 9 k-points) on 16 vCPUs (Intel Xeon), summing to 41 min.", "r²SCAN single point with band energies, 2 runs (14 atoms, bands at 1 k-point): 16 s (32 k-points) and 22 s (75 k-points) on 4 vCPUs (Intel Xeon).", "HSE06 single point with band energies (14 atoms, 75 k-points, bands at 2 k-points): 56 s on 16 vCPUs (Intel Xeon).", "HSE06 single point, 3 runs (cell with vacuum): from 70 s (28 atoms, 6 k-points) to 5.6 min (56 atoms, 3 k-points) on 16 vCPUs (Intel Xeon), summing to 8.7 min.", "Together these used 34 vCPU-hours.", "These runs were for 4 cuts of its faces together."]}}